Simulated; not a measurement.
{"formula": "CrTaO4", "space_group": "P2_1/c", "property": "magnetocrystalline anisotropy and orbital moments", "method": {"name": "r²SCAN with spin–orbit coupling, in the projected form, by second variation, without the spins' canting", "program": "dft", "known_error": "On insulators with first-row d³ or high-spin d⁵ ions in our tests, it missed the measured anisotropy by up to 0.35 meV per magnetic atom. On eight of those in the DFT code, second variation missed by up to 0.13 meV, which was half of that crystal's measured value, and gave the wrong sign for one with a tiny anisotropy. r²SCAN has no unique form for spins that can tilt. On 60 random magnets with small cells, in the DFT code but with older PAW data and coarser k-meshes, the spin–orbit part in its multicollinear form, which we trust less, differed from the projected form's by a median of 21%, and had the other sign for 6."}, "notes": ["Spin–orbit coupling is added to the collinear state by second variation. In r²SCAN the spin moments within atomic spheres are Cr ±2.43 μB. This calculation leaves out the U, so its moments and gap differ from the ground state's. Without spin–orbit coupling, and on a rough k-mesh, the gap is about 1.9 eV.", "With so heavy an element, second variation can be a third off a self-consistent result.", "The anisotropy is for 0 K, and includes the dipolar energy. We haven't tested the orbital moments against measurements.", "The remaining notes are on the crystal's structure and ground state.", "In our tests on oxides, the gap in r²SCAN with a U missed measured ones by 0.5 eV on average, and was about as often too wide as too narrow.", "r²SCAN+U can choose the wrong magnetic order, or give one to a crystal that really has none."], "caution": "Some of these results are doubtful; see the notes after them.", "structure": {"cell": {"a": 5.535, "b": 4.677, "c": 5.561, "beta": 114.28}, "sites": [["Cr", "2a", 0, 0, 0], ["Ta", "2d", 0.5, 0, 0.5], ["O", "4e", 0.1574, 0.1951, 0.3551], ["O", "4e", 0.3509, 0.6952, 0.6539]], "relaxed_in": "r²SCAN+U (U = 1 eV on Cr)", "starting_structure": "a calculated one from the Alexandria database"}, "values": {"anisotropy_constant_MJ_per_m3": 0.073, "anisotropy_energy_meV_per_magnetic_atom": 0.03, "easy_axis": "[0.11 0 1]", "hard_axis": "[1 0 0.31]", "direction_is_clear_of_the_known_error": false, "orbital_moments_μB": {"spins along [0.11 0 1]": {"Cr": -0.029}, "spins along b": {"Cr": -0.027}}}, "ground_state": {"method": "r²SCAN+U", "program": "dft", "energy_above_hull_meV_per_atom": 13, "magnetic_order": "antiferromagnetic"}, "notes_on_the_results": {"notes": ["In the calculated order, spins are parallel out to 4.68 Å, and opposed in all of the Cr–Cr pairs at 5.53 Å and in none at 5.56 Å. The real crystal's pattern can be another.", "The easiest direction comes out as [0.11 0 1]. Spins along b cost 0.0298 meV per magnetic atom more, and along [1 0 0.31], the hardest, 0.1038. The barrier between the first two is K = 0.073 MJ/m³. K is less than semilocal functionals usually miss by in an insulator, so which direction is easier isn't settled.", "In meV per magnetic atom, the energy along b less that along [0.11 0 1] is made of +0.0276 from spin–orbit coupling in second variation and +0.0023 from the dipolar fields between the atoms (without a sample's shape). Half the change in each element's spin–orbit energy is Cr +0.0135, Ta +0.0156, O −0.0003. That splits what two elements cause together equally between them, and would add up to the first part if second order were exact.", "Orbital moments are means over a site's atoms, projected on orthogonalised (Löwdin) atomic orbitals, in second variation, and positive where parallel to the atom's spin.", "The dipolar part is summed over the spin density of the run without spin–orbit coupling. It leaves out each atom's field on itself, taking an atom to be all the points that lie nearest to it. With touching spheres as the atoms, it would be +0.0010 meV per magnetic atom, in place of +0.0023.", "In its projected form, r²SCAN sees the spin density only along the direction that is being tested, so a tilt of the spins away from that direction has no exchange field. Symmetry lets the spins cant when they lie along some of these directions. The projected form leaves out the energy of that canting, which can exceed the whole anisotropy, and reverse its sign. Second variation in the multicollinear form, which includes canting but can also give an ion a false anisotropy, above all one of spin ½, would make the whole energy along b less that along [0.11 0 1] +0.0214 meV per magnetic atom, in place of +0.0298.", "The finest k-mesh has 256 points, with a smearing of 0.05 eV. The directions are compared by their free energies at that smearing. The PAW data and the cutoff, of 594 eV, are the defaults of the DFT code.", "The remaining notes are on the crystal's structure and ground state.", "The crystal lies 13 meV per atom above another structure of this formula, one from the Materials Project in space group I4_1md."]}, "run_times": {"this_property": ["r²SCAN single point (24 atoms, 32 k-points, spin-polarised): 87 s on 4 vCPUs (Intel Xeon).", "NumPy and SciPy, dipolar sum over the spin density: 45 s on 4 vCPUs (Intel Xeon).", "r²SCAN single point with force-theorem magnetic anisotropy, continued from the converged state, 3 runs (24 atoms, 32 k-points, spin-polarised): from 5.0 min to 18 min (256-point k-mesh for the non-self-consistent bands) on 4 vCPUs (Intel Xeon), summing to 35 min.", "Together these used 2.5 vCPU-hours."]}}